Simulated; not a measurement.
{"formula": "YbS", "space_group": "Fm-3m", "property": "relaxed structure and ground state", "method": {"name": "optB86b-vdW", "program": "VASP 6.6.1", "in_general": "The crystal is relaxed with density functional theory in VASP, a plane-wave PAW code, using optB86b-vdW, a nonlocal van der Waals functional, with spin. DFT starts from a learned potential's guess (PET-MAD or PET-OMat) where that lies near the starting structure, and from the starting structure too where the guess goes far. A few collinear magnetic orders are tried wherever a moment survives, and the relaxation keeps the starting symmetry unless such an order lowers it. All this is at 0 K, for perfectly ordered crystals, without zero-point energy, spin–orbit coupling or a Hubbard U. VASP gives the energies, forces and stresses, and our own optimiser moves the atoms and the cell, with the stress corrected for the finite cutoff."}, "caution": "Some of these results are doubtful; see the notes after them.", "values": {"volume_Å3_per_atom": 21.04, "density_g_per_cm3": 8.1, "formation_energy_eV_per_atom": -2.262, "band_gap_eV": 0.0, "magnetic_order": "none"}, "structure": {"cell": {"a": 5.521}, "sites": [["Yb", "4a", 0, 0, 0], ["S", "4b", 0.5, 0.5, 0.5]], "relaxed_in": "optB86b-vdW", "starting_structure": "a measured one from the Crystallography Open Database", "before_relaxation": {"space_group": "Fm-3m", "cell": {"a": 5.677}, "sites": [["Yb", "4a", 0, 0, 0], ["S", "4b", 0.5, 0.5, 0.5]]}}, "measured": ["Measured at an unlisted temperature: a = 5.677 Å (Valence Instab. Relat. Narrow-Band Phenom., Proc. Int. Conf., page 61, 1977; COD 1538573). The relaxed volume is 8.0% smaller."], "notes_on_the_results": {"notes": ["Relaxed YbS: space group Fm-3m, 2 atoms in the primitive cell, 21.04 Å³ per atom, 8.10 g/cm³", "Neighbours: Yb has 6 S at 2.76 Å [YbS₆ octahedron]. S has 6 Yb at 2.76 Å. The shortest Yb–Yb distance is 3.90 Å.", "Formation energy: −2.262 eV per atom, from fcc Yb (space group Fm-3m) and orthorhombic S₈ (space group Fddd).", "Magnetism: no moments. No lower state came from starting with parallel spins.", "Band gap (optB86b-vdW): none, as the valence and conduction bands overlap, by at least 0.16 eV. The density of states at the Fermi level, averaged over about 0.1 eV, is 0.55 per eV per atom. But optB86b-vdW puts ytterbium's filled 4f states too high, which often closes a gap. The electrons here nearly fill whole bands, so the real crystal may well be a semiconductor."], "on_the_method": {"caveats": ["The density of states at the Fermi level, averaged over about 0.1 eV, is 0.55 per eV per atom. But optB86b-vdW puts ytterbium's filled 4f states too high, which often closes a gap."]}}, "run_times": {"this_calculation": ["VASP, optB86b-vdW single point, 3 runs (2 atoms, light settings): from 14 s (1,024 k-points) to 23 s (1,024 k-points, spin-polarised) on 16 vCPUs (AMD EPYC), summing to 55 s.", "The learned potential PET-OMat, finite-difference Hessian to precondition DFT's relaxation, 2 runs (2 atoms): 9 s each on 4 vCPUs (AMD EPYC).", "VASP, optB86b-vdW relaxation, 2 runs (2 atoms): 77 s (14×14×14 k-mesh, 3 steps) and 1.9 min (1,024 k-points, 5 steps) on 16 vCPUs (AMD EPYC).", "VASP, optB86b-vdW single point with band energies (2 atoms, 1,024 k-points, bands at 108 k-points): 38 s on 16 vCPUs (AMD EPYC).", "Together these used 76 vCPU-minutes."]}}